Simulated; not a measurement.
{"formula": "Ca2Ir12P7", "space_group": "P-3", "property": "electric field gradients and quadrupole couplings", "method": {"name": "r²SCAN", "program": "dft", "known_error": "These runs use's own PAW data, which differ from the ground state's."}, "notes": ["The gradients are for atoms at rest. Vzz is the tensor's principal value of largest size. A coupling is the size of eQVzz/h, for the isotope's tabulated quadrupole moment Q (Stone, IAEA, INDC(NDS)-0833, 2021). A site's number counts its element's sites in the structure's order.", "Spin–orbit coupling is left out, which can move the gradients at and beside Ir. In our tests it moved some heavy elements' by next to nothing, and Bi's in Bi₂Se₃ by over half."], "caution": "Some of these results are doubtful; see the notes after them.", "values": {"sites": {"Ca": {"Vzz_1e21_V_per_m2": -0.05, "asymmetry": 0.0, "isotope": "43Ca", "quadrupole_coupling_size_MHz": 0.049, "highest_NQR_line_MHz": 0.011}, "Ir1": {"Vzz_1e21_V_per_m2": -9.75, "asymmetry": 0.28, "Vzz_axis": "at right angles to c", "isotope": "191Ir", "quadrupole_coupling_size_MHz": 192, "highest_NQR_line_MHz": 97.4}, "Ir2": {"Vzz_1e21_V_per_m2": 5.36, "asymmetry": 0.87, "Vzz_axis": "at 76° to its shortest bond (to P)", "isotope": "191Ir", "quadrupole_coupling_size_MHz": 106, "highest_NQR_line_MHz": 59.2}, "P1": {"Vzz_1e21_V_per_m2": 5.34, "asymmetry": 0.0}, "P2": {"Vzz_1e21_V_per_m2": 4.45, "asymmetry": 0.3}}}, "structure": {"cell": {"a": 9.517, "c": 3.93}, "sites": [["Ca", "2d", "1/3", "2/3", 0.2476], ["Ir", "6g", 0.066, 0.4494, 0.7515], ["Ir", "6g", 0.1033, 0.2604, 0.257], ["P", "1a", 0, 0, 0], ["P", "6g", 0.125, 0.7143, 0.743]], "relaxed_in": "r²SCAN", "starting_structure": "a calculated one from the Materials Project"}, "ground_state": {"method": "r²SCAN", "program": "dft", "energy_above_hull_meV_per_atom": 25, "magnetic_order": "none"}, "notes_on_the_results": {"notes": ["By Löwdin's projections in the DFT code, Ir1's d orbitals hold 8.10 electrons, and dxy + dx²−y² − (dxz + dyz)/2 − dz² is +0.11, with z along the axis of Vzz; Ir2's d orbitals hold 8.08 electrons, and dxy + dx²−y² − (dxz + dyz)/2 − dz² is −0.06, with z along the axis of Vzz. These counts move charge from anions to cations, so they compare only between sites with like neighbours, and to about 0.03 electron. A positive imbalance makes Vzz more positive, but uneven p orbitals, which aren't counted, often outweigh it.", "The gradient at Ir1 and Ir2 is less sure than the known error says.", "At Ca, P1 and P2, a coarser mesh of k-points may change the gradient by up to a quarter, or by 0.04 × 10²¹ V/m² where it is small.", "Where the asymmetry is near 1, Vzz's sign and axis say little.", "The remaining notes are on the crystal's structure and ground state.", "Learned potentials relaxed some other structures of this formula and put them higher, and DFT didn't calculate them, so one may still be lower."]}, "run_times": {"this_property": ["r²SCAN single point with electric field gradients (21 atoms, 784 k-points): 68 s on 16 vCPUs (Intel Xeon).", "r²SCAN single point with electric field gradients on a coarser k-mesh as a check (21 atoms, 375 k-points): 56 s on 4 vCPUs (Intel Xeon).", "r²SCAN single point (21 atoms, 375 k-points): 25 s on 16 vCPUs (AMD EPYC).", "Together these used 29 vCPU-minutes."]}}